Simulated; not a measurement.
{"formula": "MnSe3O9", "space_group": "Cc", "property": "piezoelectric response", "method": {"name": "r²SCAN+U (U = 1.7 eV on Mn), from the Berry phases and stresses of strained cells, the Born charges and the vibrations at Γ, at 0 K", "program": "dft", "known_error": "In our tests of r²SCAN on three crystals like wurtzite, d₃₃ was 2 to 20% from the measured one, and a soft crystal's coefficients, or those whose electrons' and atoms' parts largely cancel, can be much further off; none of those tests was on a magnet."}, "notes": ["The coefficients are the independent ones of one domain, in Voigt's notation, with x along a and y in the plane of a and b. e is for a held strain, and d for a free crystal. Both change sign in the inverted crystal.", "The remaining notes are on the crystal's structure and ground state.", "In our tests on oxides of divalent Mn or Ni, the gap in r²SCAN with a U was mostly too narrow, by up to 1.8 eV.", "r²SCAN+U can choose the wrong magnetic order, or give one to a crystal that really has none."], "caution": "Some of these results are doubtful; see the notes after them.", "values": {"largest_longitudinal_e_C_per_m2": null, "largest_longitudinal_d_pC_per_N": null, "largest_shear_d_pC_per_N": null, "size_of_hydrostatic_d_pC_per_N": null, "largest_longitudinal_g_mV_m_per_N": null, "largest_thickness_coupling_k2_percent": null, "largest_shear_thickness_coupling_k2_percent": null, "largest_clamped_film_e31f_C_per_m2": null, "largest_harvesting_figure_GPa": null, "e_C_per_m2": null, "d_pC_per_N": null}, "structure": {"cell": {"a": 13.895, "b": 7.491, "c": 9.715, "beta": 125.8}, "sites": [["Mn", "4a", 0, 0.1983, 0], ["Se", "4a", 0.1374, 0.4302, 0.8209], ["Se", "4a", 0.2675, 0.0062, 0.7844], ["Se", "4a", 0.3542, 0.3526, 0.7009], ["O", "4a", 0.0486, 0.3294, 0.8536], ["O", "4a", 0.0577, 0.4294, 0.1656], ["O", "4a", 0.1357, -0.0028, 0.1055], ["O", "4a", 0.2138, 0.3748, 0.537], ["O", "4a", 0.2773, 0.1175, 0.9327], ["O", "4a", 0.3263, 0.1913, 0.3306], ["O", "4a", 0.3645, 0.1211, 0.7422], ["O", "4a", 0.383, 0.4584, 0.8662], ["O", "4a", 0.4528, 0.3901, 0.6667]], "relaxed_in": "r²SCAN+U (U = 1.7 eV on Mn)", "starting_structure": "a calculated one from the Alexandria database"}, "ground_state": {"method": "r²SCAN+U", "program": "dft", "energy_above_hull_meV_per_atom": 116, "magnetic_order": "antiferromagnetic"}, "notes_on_the_results": {"notes": ["No reliable coefficients were found. With the atoms free, the lowest eigenvalue of the elastic constants, which counts a shear's constant twice, is −26.7 GPa, and still −6.2 GPa with the vibrations and strains stiffened by their likely error, so in this method the structure is mechanically unstable. The lowest eigenvalue belongs to a strain in the proportions ε₄ = 1, ε₆ = −0.3, with x along a and y in the plane of a and b. What the strained cells gave in r²SCAN+U follows. Those numbers are for a cell that is held in this shape, and don't count as results. Elastic constants, with the atoms free and no field: C₁₁ = 43.3, C₁₂ = 18.7, C₁₃ = 9.9, C₂₂ = 56.0, C₂₃ = 11.5, C₃₃ = 18.3, C₄₄ = −11.9, C₅₅ = 11.9, C₆₆ = 5.5, C₁₅ = −2.8, C₂₅ = 0.8, C₃₅ = −3.7 and C₄₆ = 5.3 GPa. Piezoelectric stress coefficients, with x along a and y in the plane of a and b: e₁₁ = −0.26, e₁₂ = −0.09, e₁₃ = −0.03, e₁₅ = −0.08, e₂₄ = 0.21, e₂₆ = −0.05, e₃₁ = 0.30, e₃₂ = 0.29, e₃₃ = −0.02 and e₃₅ = −0.36 C/m².", "The lowest vibration at Γ, at 22 cm⁻¹, is too near zero to tell whether the crystal would distort."]}, "run_times": {"this_property": ["r²SCAN+U finite-difference Γ-point phonons with their ground state (52 atoms, 18 k-points, spin-polarised): 4.1 h on 16 vCPUs (Intel Xeon).", "r²SCAN+U single point with Berry-phase polarisation, 170 runs (52 atoms, spin-polarised): from 46 s (24 k-points) to 7.2 min (48 k-points) on 16 vCPUs, summing to 9.0 h.", "HSE06 single point (52 atoms, 6 k-points, spin-polarised): 4.3 min on 16 vCPUs (Intel Xeon).", "HSE06 DFPT permittivity and Born charges with their ground state (52 atoms, 6 k-points, further k-points of its own for the field's response, spin-polarised): 36 min on 32 vCPUs (Intel Xeon).", "Together these used 230 vCPU-hours."]}}